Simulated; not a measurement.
{"formula": "Ga2SnBi2", "space_group": "I4/mmm", "property": "Bader charges", "method": {"name": "r²SCAN+rVV10, with Bader's analysis of the density", "program": "our DFT code", "known_error": "In our tests on over 100 crystals, our DFT code's and VASP's mean charges of an element differed by 0.01 e in the median, and by about 0.3 e at most, in perchlorates, where our DFT code's match a calculation with all the electrons."}, "notes": ["A Bader charge is not an oxidation state: in a salt it's usually smaller, and in an alloy it also counts how the atoms share the space.", "Our own script averages the atoms' charges, and gives any maximum of the density on a bond between two like atoms of a non-metal or metalloid to those atoms.", "Electrons between the atoms, as in an electride, count as an atom's unless the density has a maximum there.", "The values leave out spin–orbit coupling."], "values": {"mean_charges_e": {"Ga": -0.02, "Sn": 0.09, "Bi": -0.03}, "mean_basin_volumes_Å3": {"Ga": 20.4, "Sn": 26.9, "Bi": 30.5}}, "structure": {"cell": {"a": 3.86, "c": 17.281}, "sites": [["Ga", "4d", 0, 0.5, 0.25], ["Sn", "2a", 0, 0, 0], ["Bi", "4e", 0, 0, 0.3949]], "relaxed_in": "r²SCAN+rVV10", "starting_structure": "a calculated one from the Alexandria database"}, "ground_state": {"method": "r²SCAN+rVV10", "program": "our DFT code", "energy_above_hull_meV_per_atom": 176, "magnetic_order": "none"}, "run_times": {"this_property": ["Our DFT code, r²SCAN+rVV10 single point with Bader charges (5 atoms, 675 k-points): 17 s on 4 vCPUs (AMD EPYC)."]}}